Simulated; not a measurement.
{"formula": "Na2Au2ThTe4", "space_group": "C2/m", "property": "Mössbauer parameters", "of": {"nucleus": "197Au"}, "method": {"name": "r²SCAN+rVV10", "program": "dft", "known_error": "Those of linear gold(I) were 11 to 38% too small, and those of square-planar gold(III) up to 1.9 mm/s off, most of all where the measured one is near zero."}, "notes": ["Spin–orbit coupling is left out, which can move the gradients at and beside Au, Th and Te. In our tests it moved some heavy elements' by next to nothing, and Bi's in Bi₂Se₃ by over half.", "The remaining notes are on the crystal's structure and ground state.", "Without spin–orbit coupling, a narrow gap in r²SCAN+rVV10 of a compound of Sb, Te, Hg or Tl can be too wide as well as too narrow."], "values": {"sites": {"Au": {"isomer_shift_mm_per_s": null, "quadrupole_splitting_mm_per_s": 1.9, "Vzz_1e21_V_per_m2": 17.8, "asymmetry": 0.21, "Vzz_axis": "at 70° to its shortest bond (to Te)"}}}, "structure": {"cell": {"a": 15.516, "b": 4.397, "c": 8.19, "beta": 112.93}, "sites": [["Na", "4i", 0.1296, 0, 0.5805], ["Au", "4i", 0.3174, 0, 0.9759], ["Th", "2a", 0, 0, 0], ["Te", "4i", 0.2143, 0, 0.245], ["Te", "4i", 0.4863, 0, 0.2627]], "relaxed_in": "r²SCAN+rVV10", "starting_structure": "a calculated one from the Alexandria database"}, "ground_state": {"method": "r²SCAN+rVV10", "program": "dft", "energy_above_hull_meV_per_atom": 58, "magnetic_order": "none"}, "notes_on_the_results": {"notes": ["The parameters are for atoms at rest. Velocities are for the γ ray of 77.3 keV. The splitting has the sign of eQVzz, for the ground level's tabulated quadrupole moment Q of +547 mb (Stone, IAEA, INDC(NDS)-0833, 2021).", "At Au the isomer shift comes out as −0.54 mm/s.", "By Löwdin's projections in the DFT code, Au's d orbitals hold 9.77 electrons, and dxy + dx²−y² − (dxz + dyz)/2 − dz² is −0.01, with z along the axis of Vzz. These counts move charge from anions to cations, so they compare only between sites with like neighbours, and to about 0.03 electron. A positive imbalance makes Vzz more positive, but uneven p orbitals, which aren't counted, often outweigh it.", "The isomer shift is against a source in Pt, from the density at the nucleus by a straight line that is fitted to the measured shifts of 12 sites. It misses those by nearly a fifth of their range, so the shift isn't given as a value."]}, "run_times": {"this_property": ["r²SCAN+rVV10 single point with electric field gradients (9 atoms, 160 k-points): 23 s on 4 vCPUs (Intel Xeon).", "r²SCAN+rVV10 single point (9 atoms, 160 k-points): 32 s on 4 vCPUs (Intel Xeon).", "Together these used 3.7 vCPU-minutes."]}}